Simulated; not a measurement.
{"formula": "Bi2CrSe4Cl", "space_group": "C2/m", "property": "magnetic ordering temperature, exchange couplings and magnons", "method": {"name": "r²SCAN+rVV10 fit to collinear orders' energies, with a classical Monte Carlo", "program": "The DFT code and UppASD 6.0.2", "known_error": "On insulators in our tests, it came within a quarter of the measured ordering temperature for 8 of 17, and was mostly too high."}, "notes": ["The couplings are from the energies of collinear orders, with the relaxed crystal held. 14 runs were made, in cells of up to 32 atoms. The k-meshes have 16 to 36 points.", "The magnons are from linear spin-wave theory without anisotropy.", "The Curie–Weiss temperature is much rougher than an ordering temperature, and can have the wrong sign where couplings compete.", "A coupling's neighbours are the number of such pairs that an atom of its first site has, on average.", "With the same couplings, quantum spins S would have mean-field and Curie–Weiss temperatures (S + 1)/S times as large as these classical ones.", "For Cr, Mn, Fe and Ni, r²SCAN's couplings are about 1.2 to 2.2 times too strong (judging by Alaei et al., arXiv:2504.15764). Classical spins order too low, which partly hides that in the temperature.", "The values leave out spin–orbit coupling.", "The remaining notes are on the crystal's structure and ground state.", "Without spin–orbit coupling, the gap in r²SCAN+rVV10 of a compound of Pb, Bi or Po can be far wider than the real one, as it is in PbTe and Bi₂Te₃.", "With spin–orbit coupling a gap in r²SCAN+rVV10 is usually too narrow, so it needn't be nearer the real one than the gap without.", "r²SCAN+rVV10 can choose the wrong magnetic order, or give one to a crystal that really has none."], "caution": "Some of these results are doubtful; see the notes after them.", "structure": {"cell": {"a": 12.432, "b": 3.911, "c": 8.998, "beta": 116.66}, "sites": [["Bi", "4i", 0.2027, 0, 0.7272], ["Cr", "2a", 0, 0, 0], ["Se", "4i", 0.1526, 0, 0.3072], ["Se", "4i", 0.3859, 0, 0.0538], ["Cl", "2d", 0, 0.5, 0.5]], "relaxed_in": "r²SCAN+rVV10", "starting_structure": "a calculated one, made by putting other elements into a structure from the Materials Project or the Crystallography Open Database and relaxing it with the learned potential PET-OMat"}, "values": {"neel_temperature_K": 87, "mean_field_temperature_K": 166, "curie_weiss_temperature_K": 102, "model_keeps_the_order": true, "magnon_bandwidth_meV": 52, "fastest_magnon_speed_km_per_s": 6.9, "slowest_magnon_speed_km_per_s": 3.6, "mean_spins_with_what_they_induce_μB": {"Cr": 3.0}, "chief_couplings": [{"pair": "Cr–Cr", "distance_Å": 3.91, "neighbours": 2, "spins": "parallel", "J_meV": 17.3}, {"pair": "Cr–Cr", "distance_Å": 6.52, "neighbours": 4, "spins": "opposed", "J_meV": -1.2}, {"pair": "Cr–Cr", "distance_Å": 8.56, "neighbours": 4, "spins": "opposed", "J_meV": -0.9}]}, "ground_state": {"method": "r²SCAN+rVV10", "program": "dft", "energy_above_hull_meV_per_atom": 12, "magnetic_order": "antiferromagnetic"}, "notes_on_the_results": {"notes": ["They are fitted to E = −Σ J e·e over pairs of unit vectors, so a positive J favours parallel spins. There are 4 couplings, out to 8.6 Å, which take in those of longer bonds. Of the couplings, 1 is too small to tell from none, and taken as none. The fit misses the energies by 1.4 meV per spin, where those energies span 39 meV per spin. So large a misfit could hide weak couplings that matter, so the results are rough.", "All of one atom's couplings add up to: Cr +42.9 meV. In such a sum each counts as positive where it favours this order. In the model, parallel spins lie 8.3 meV per spin above this order, with the structure held.", "In the model this order is stable against every small turn, so no spiral, canting or other order lies lower."]}, "run_times": {"this_property": ["r²SCAN+rVV10 single point, 2 runs (16 atoms, 24 k-points, spin-polarised): 32 to 43 s each on 4 vCPUs (Intel Xeon).", "r²SCAN+rVV10 single point, 12 runs (spin-polarised): from 8 s to 43 s (both of those: 16 atoms, 36 k-points) on 16 vCPUs, summing to 3.9 min.", "UppASD, classical Heisenberg Monte Carlo temperature scan with the model's ground state and spin waves (2 spins and 10 couplings per cell, supercells of some thousands of spins): 13 s on 16 vCPUs (Intel Xeon).", "Together these used 70 vCPU-minutes."]}}